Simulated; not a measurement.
{"material": "amorphous SiO₂/largely crystalline HfO₂ with an oxide layer of 75% Ho and 25% Ti", "family": "dipole layers between amorphous silica and largely crystalline hafnia", "design": {"dopant": "Ti", "codopant": "Ho", "share": 75}, "added_cations_1e14_per_cm2": {"Ho": 5.44, "Ti": 1.81}, "method": "Learned potentials made this structure. NEP89 quenched the two films, and PET-MAD relaxed them, and then, with every mass set to 25 u, melted the middle of the stack at 5000 K, held it at 3200 K for 4.5 ps, cooled it to 1400 K in 9 ps and then to 100 K, and relaxed it. r²SCAN in our DFT code at 500 eV (PAW, Γ point, dipole correction) then relaxed it for up to 12 steps, towards 0.12 eV/Å. Atoms tagged 0 stayed where the potentials put them, and those tagged 2 moved as one body. The undoped stacks' and crystalline oxides' values were calculated beforehand in our DFT code, with the same PAW files. A threshold shift is the vacuum step of a blank, which is the same stack with a layer of HfO₂, less this stack's. The learned potential is poor for open 4f shells, so it melted Y in place of Ho, and only the DFT relaxation tells the two apart. There Ho is trivalent, with its 4f electrons held in the core, so their levels are left out of the gap.", "check_against_measurements": "This method missed its check: for six elements, differences between mean shifts were 0.32 V off, where 0.25 was allowed and predicting no change gives 0.44. That supports a large change's direction, and not its size. The other quantities are unchecked. No measured shift was compared for Ho. Measured with Ti alone, in other stacks: about +0.25 V for 1 nm of its oxide (Maeng et al., Applied Physics Letters 96, 082905, 2010).", "limits": "There is no silicon channel, gate metal or fixed charge, and the layer was put at the interface by hand. The potentials have no explicit long-range electrostatics. PET-MAD's energies favour large dipoles more than r²SCAN's do, so it probably exaggerates differences between layers. The slab's free faces can set its gap. The melt's height is fixed by an assumed volume for each oxide, which the added thickness mostly repeats.", "note": "This is one small glass. Its step scatters from glass to glass by 0.6 to 1.2 V, depending on the layer, so only the mean of many is a prediction. A state's shares are as our DFT code divides it among the atoms, and another division would give other shares.", "caution": "Some of these results are doubtful; see the notes after them.", "zero_of_the_shifts": "The blank only adds HfO₂ to HfO₂, which should shift nothing, yet its vacuum step lies 0.26 ± 0.05 V from that of the stack with no layer, for an unknown cause. So the zero of these shifts is unsure by about that much, and those from the blank were mostly more negative than the measured ones. This layer's mean shift is negative from the blank and positive from the stack with no layer, so the calculation doesn't show which way it moves a threshold.", "threshold_shift_of_all_cells_V": {"mean": -0.199, "standard_error": 0.074, "cells": 127, "mean_from_the_stack_with_no_layer": 0.061}, "r2SCAN": {"vacuum_step_hafnia_less_silica_eV": -0.09, "slab_gap_eV": 3.028, "highest_filled_state_shares": {"O": 0.95, "Si": 0.02, "Hf": 0.03, "Ho": 0.01, "Ti": 0.0}, "lowest_empty_state_shares": {"O": 0.22, "Si": 0.02, "Hf": 0.02, "Ho": 0.0, "Ti": 0.75}, "threshold_shift_V": -1.205, "largest_force_left_eV_per_angstrom": 0.042, "dopants": {"Ho": {"effective_coordination_number": 5.02, "oxygen_bond_angstrom": 2.215, "share_of_its_oxygens_on_Si": 0.3, "share_of_its_oxygens_on_Hf": 0.65}, "Ti": {"effective_coordination_number": 4.12, "oxygen_bond_angstrom": 1.852, "share_of_its_oxygens_on_Si": 0.56, "share_of_its_oxygens_on_Hf": 0.56}}, "Si_O_Si_bridges": 41, "oxygens_on_one_Si": 14, "O_O_bonds": 0}, "structure_from_the_learned_potentials": {"cell_angstrom": [10.5, 10.5, 29.0], "elements": "O O Si O O O O Si O O O Si O O O Si O Si Si O O O O O O O Si O Si Si O O O Si O O Si O Si O Si O O O O Si O O Si O Si O O O O Si O O Si O O Si Si O O Si Si O Si Si O O O O Hf O O O O O O O O O Hf Hf O Hf Hf O O Hf O Hf O O O Hf O Hf Hf O O O O O O Hf Hf O O O Hf Hf O O Hf O Hf O O Hf O O O Hf O O O O Hf Hf O Hf O O O Hf O O O O Hf Hf O Ho O O O Ti Ho Ti Ho Ho O O O Ho O O O O Ho O O", "tags": "100010011000011001001011001001101010111110011001111100111000010011110011221211122212221211122112112121212221221112121211222212211112221121112121111111111111111111111", "positions_angstrom": [[6.293, 9.113, 9.834], [10.329, 9.98, 5.392], [3.38, 1.358, 6.095], [6.757, 5.049, 8.289], [0.903, 9.327, 9.785], [6.169, 8.656, 5.591], [4.841, 9.188, 7.774], [2.84, 0.317, 13.044], [4.469, 0.095, 13.06], [3.032, 5.545, 5.166], [8.821, 7.913, 5.468], [7.364, 7.682, 6.135], [7.902, 3.769, 6.32], [8.177, 7.592, 10.503], [2.518, 4.206, 11.401], [0.332, 0.782, 6.21], [10.494, 8.426, 7.5], [4.278, 2.077, 9.041], [10.331, 9.633, 8.589], [9.469, 2.91, 8.316], [9.563, 3.834, 10.926], [4.723, 3.605, 8.916], [4.817, 5.798, 10.28], [5.399, 0.867, 9.346], [10.488, 4.592, 6.612], [1.016, 7.548, 5.201], [10.388, 3.404, 9.614], [3.54, 8.05, 5.829], [9.413, 3.357, 6.755], [10.283, 6.872, 13.695], [0.963, 2.334, 10.217], [0.295, 0.471, 7.814], [9.385, 7.955, 12.911], [10.304, 8.426, 5.87], [2.379, 7.319, 10.846], [1.853, 0.997, 5.774], [2.202, 8.925, 10.692], [2.535, 0.104, 14.601], [10.492, 2.878, 15.117], [6.917, 2.17, 12.586], [2.243, 2.62, 11.203], [9.912, 2.078, 5.888], [6.963, 6.157, 5.831], [6.647, 3.939, 10.685], [0.785, 4.665, 9.069], [3.625, 4.202, 5.933], [1.872, 6.428, 7.332], [3.625, 9.499, 10.049], [7.702, 8.475, 9.232], [3.479, 1.923, 10.414], [5.77, 4.683, 9.564], [2.257, 1.767, 12.569], [3.558, 1.579, 7.702], [3.666, 2.724, 5.243], [10.281, 3.262, 13.538], [4.953, 9.766, 9.215], [1.534, 2.72, 15.584], [4.324, 0.111, 5.628], [2.386, 6.914, 5.848], [5.187, 4.408, 6.3], [7.48, 7.823, 7.734], [8.003, 8.111, 12.099], [4.714, 9.126, 6.172], [2.556, 3.998, 7.156], [2.118, 9.688, 12.109], [9.63, 4.298, 12.49], [6.77, 3.73, 12.316], [10.479, 5.656, 12.62], [6.7, 4.818, 6.677], [1.29, 4.928, 7.568], [6.825, 7.216, 12.76], [8.786, 9.69, 9.064], [6.375, 5.713, 23.769], [1.124, 8.467, 22.008], [2.811, 6.947, 15.115], [1.116, 5.739, 21.817], [9.795, 4.491, 20.116], [4.269, 7.31, 18.57], [2.865, 5.33, 16.076], [4.628, 8.469, 21.997], [4.627, 0.494, 21.812], [6.375, 0.463, 23.764], [4.843, 4.553, 18.099], [2.872, 5.714, 23.763], [9.877, 9.587, 22.306], [8.123, 1.75, 23.402], [6.514, 6.974, 19.702], [8.123, 6.998, 23.399], [1.098, 0.835, 19.71], [4.421, 9.945, 17.942], [2.862, 5.032, 20.106], [4.624, 1.751, 23.395], [4.623, 3.217, 22.006], [4.533, 0.785, 19.56], [6.438, 4.471, 20.158], [9.874, 8.151, 23.834], [0.91, 4.489, 18.176], [8.065, 0.635, 19.739], [6.372, 8.154, 23.821], [4.774, 5.745, 19.671], [4.624, 7.004, 23.39], [9.598, 3.831, 16.158], [6.372, 2.904, 23.83], [6.295, 9.853, 20.097], [1.12, 3.214, 22.006], [9.872, 5.71, 23.769], [8.13, 8.464, 22.008], [9.976, 8.558, 18.425], [9.87, 4.333, 22.299], [9.871, 2.902, 23.826], [1.167, 9.902, 18.271], [6.923, 5.626, 15.587], [8.158, 5.898, 19.644], [2.871, 4.335, 22.299], [9.901, 9.813, 20.149], [2.878, 8.153, 23.82], [2.848, 8.656, 18.392], [9.878, 0.461, 23.778], [9.809, 3.202, 18.338], [0.785, 1.861, 17.888], [2.872, 2.903, 23.826], [2.877, 9.586, 22.295], [8.13, 0.488, 21.821], [4.626, 5.738, 21.813], [8.052, 4.494, 18.072], [1.123, 1.75, 23.398], [2.879, 0.462, 23.763], [1.206, 7.45, 14.093], [2.928, 9.771, 20.155], [8.552, 6.969, 17.685], [6.326, 3.18, 18.453], [6.374, 4.335, 22.3], [8.121, 3.21, 22.006], [1.121, 7.0, 23.398], [9.766, 1.864, 19.909], [8.024, 1.866, 17.909], [8.122, 5.738, 21.817], [0.966, 5.764, 19.701], [9.775, 7.066, 19.927], [2.828, 1.858, 19.688], [1.12, 0.492, 21.817], [9.947, 9.332, 16.48], [6.381, 9.586, 22.295], [5.794, 6.18, 14.001], [8.076, 4.551, 12.864], [6.137, 0.478, 11.736], [7.621, 9.654, 12.205], [4.8, 2.025, 17.826], [2.704, 8.622, 16.344], [8.53, 5.597, 16.344], [1.066, 0.292, 16.183], [3.339, 5.862, 11.451], [8.285, 0.179, 16.29], [4.508, 9.746, 15.466], [4.75, 7.627, 14.991], [6.334, 1.847, 19.937], [1.296, 7.333, 18.496], [6.256, 8.576, 18.237], [9.846, 1.376, 15.28], [6.492, 9.589, 16.139], [8.188, 9.694, 18.317], [5.534, 4.423, 13.07], [2.768, 3.572, 17.35], [3.714, 6.28, 13.156], [9.531, 6.337, 15.035]]}, "structure_after_r2SCAN": {"cell_angstrom": [10.5, 10.5, 29.0], "elements": "O O Si O O O O Si O O O Si O O O Si O Si Si O O O O O O O Si O Si Si O O O Si O O Si O Si O Si O O O O Si O O Si O Si O O O O Si O O Si O O Si Si O O Si Si O Si Si O O O O Hf O O O O O O O O O Hf Hf O Hf Hf O O Hf O Hf O O O Hf O Hf Hf O O O O O O Hf Hf O O O Hf Hf O O Hf O Hf O O Hf O O O Hf O O O O Hf Hf O Hf O O O Hf O O O O Hf Hf O Ho O O O Ti Ho Ti Ho Ho O O O Ho O O O O Ho O O", "tags": "100010011000011001001011001001101010111110011001111100111000010011110011221211122212221211122112112121212221221112121211222212211112221121112121111111111111111111111", "positions_angstrom": [[6.283, 9.131, 9.812], [10.329, 9.98, 5.392], [3.38, 1.358, 6.095], [6.757, 5.049, 8.289], [0.89, 9.327, 9.771], [6.169, 8.656, 5.591], [4.841, 9.188, 7.774], [2.78, 0.34, 12.993], [4.4, 0.087, 13.001], [3.032, 5.545, 5.166], [8.821, 7.913, 5.468], [7.364, 7.682, 6.135], [7.902, 3.769, 6.32], [8.167, 7.629, 10.486], [2.494, 4.233, 11.357], [0.332, 0.782, 6.21], [10.494, 8.426, 7.5], [4.263, 2.088, 9.043], [10.331, 9.633, 8.589], [9.469, 2.91, 8.316], [9.434, 3.857, 10.832], [4.723, 3.605, 8.916], [4.828, 5.83, 10.225], [5.38, 0.882, 9.352], [10.488, 4.592, 6.612], [1.016, 7.548, 5.201], [10.356, 3.429, 9.604], [3.54, 8.05, 5.829], [9.413, 3.357, 6.755], [10.181, 6.884, 13.568], [0.908, 2.364, 10.235], [0.295, 0.471, 7.814], [9.336, 8.063, 12.87], [10.304, 8.426, 5.87], [2.369, 7.328, 10.768], [1.853, 0.997, 5.774], [2.186, 8.931, 10.664], [2.442, 0.129, 14.531], [10.35, 2.793, 14.924], [6.752, 2.186, 12.65], [2.204, 2.652, 11.186], [9.912, 2.078, 5.888], [6.963, 6.157, 5.831], [6.608, 3.89, 10.665], [0.781, 4.673, 9.064], [3.625, 4.202, 5.933], [1.872, 6.428, 7.332], [3.606, 9.521, 10.029], [7.693, 8.502, 9.218], [3.428, 1.94, 10.386], [5.767, 4.683, 9.555], [2.227, 1.802, 12.544], [3.558, 1.579, 7.702], [3.666, 2.724, 5.243], [10.243, 3.289, 13.365], [4.94, 9.779, 9.21], [1.372, 2.625, 15.425], [4.324, 0.111, 5.628], [2.386, 6.914, 5.848], [5.187, 4.408, 6.3], [7.48, 7.823, 7.734], [7.956, 8.186, 12.063], [4.714, 9.126, 6.172], [2.556, 3.998, 7.156], [2.064, 9.708, 12.062], [9.515, 4.331, 12.387], [6.66, 3.734, 12.304], [10.308, 5.722, 12.427], [6.7, 4.818, 6.677], [1.29, 4.928, 7.568], [6.785, 7.275, 12.709], [8.776, 9.714, 9.029], [6.128, 5.605, 23.5], [0.878, 8.359, 21.74], [2.697, 6.862, 14.998], [0.869, 5.631, 21.548], [9.561, 4.388, 19.86], [4.054, 7.224, 18.334], [2.662, 5.237, 15.927], [4.381, 8.361, 21.728], [4.38, 0.386, 21.543], [6.128, 0.355, 23.496], [4.626, 4.451, 17.833], [2.625, 5.606, 23.494], [9.63, 9.479, 22.037], [7.876, 1.642, 23.133], [6.298, 6.871, 19.409], [7.876, 6.89, 23.13], [0.857, 0.726, 19.457], [4.221, 9.834, 17.695], [2.634, 4.922, 19.826], [4.378, 1.643, 23.127], [4.376, 3.109, 21.738], [4.304, 0.69, 19.304], [6.202, 4.366, 19.887], [9.627, 8.043, 23.565], [0.692, 4.352, 17.938], [7.831, 0.535, 19.482], [6.125, 8.046, 23.552], [4.548, 5.64, 19.4], [4.377, 6.896, 23.122], [9.418, 3.732, 15.934], [6.125, 2.796, 23.561], [6.054, 9.749, 19.818], [0.873, 3.106, 21.737], [9.624, 5.602, 23.5], [7.883, 8.356, 21.74], [9.76, 8.453, 18.18], [9.623, 4.225, 22.03], [9.624, 2.794, 23.558], [0.944, 9.788, 18.026], [6.765, 5.522, 15.43], [7.933, 5.796, 19.398], [2.624, 4.227, 22.03], [9.67, 9.712, 19.886], [2.631, 8.045, 23.551], [2.622, 8.55, 18.169], [9.631, 0.353, 23.509], [9.577, 3.092, 18.116], [0.493, 1.713, 17.641], [2.625, 2.795, 23.557], [2.63, 9.478, 22.026], [7.883, 0.38, 21.552], [4.378, 5.63, 21.545], [7.839, 4.39, 17.822], [0.876, 1.642, 23.129], [2.632, 0.354, 23.494], [1.133, 7.387, 13.935], [2.695, 9.69, 19.898], [8.376, 6.862, 17.44], [6.1, 3.079, 18.183], [6.127, 4.227, 22.032], [7.874, 3.102, 21.737], [0.874, 6.892, 23.129], [9.523, 1.763, 19.687], [7.807, 1.763, 17.654], [7.875, 5.63, 21.548], [0.742, 5.647, 19.438], [9.548, 6.965, 19.679], [2.585, 1.766, 19.372], [0.873, 0.384, 21.548], [9.74, 9.236, 16.233], [6.134, 9.478, 22.026], [5.707, 6.232, 13.907], [7.975, 4.534, 12.835], [6.051, 0.517, 11.721], [7.557, 9.726, 12.141], [4.577, 1.912, 17.56], [2.491, 8.56, 16.139], [8.39, 5.494, 16.141], [0.852, 0.189, 15.981], [3.328, 5.877, 11.373], [8.112, 0.105, 16.067], [4.329, 9.703, 15.388], [4.644, 7.565, 14.992], [6.098, 1.751, 19.67], [1.083, 7.226, 18.259], [6.044, 8.489, 17.993], [9.684, 1.295, 15.011], [6.338, 9.543, 15.91], [7.972, 9.595, 18.064], [5.402, 4.49, 12.947], [2.567, 3.451, 17.158], [3.653, 6.343, 13.06], [9.404, 6.284, 14.857]]}, "notes_on_the_results": {"known_limit": "Where our DFT code holds a lanthanide's 4f shell in the core, it uses pslibrary's PAW files with an added f projector. That projector was set by agreement with VASP, so a repeat in VASP isn't wholly independent. "}, "run_times": ["melt and quench of 2 cells with the learned potential PET-MAD, 64 runs (165 atoms): 2,099 to 6,058 s each on 4 vCPUs (AMD EPYC, Intel Xeon).", "r²SCAN relaxation in our DFT code, 128 runs (165 atoms): 140 to 911 s each on 16 vCPUs (AMD EPYC, Intel Xeon).", "HSE06 single point in our DFT code, 4 runs (165 atoms): 481 to 736 s each on 16 vCPUs (AMD EPYC)."]}